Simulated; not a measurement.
{"formula": "Ca2NiIn8", "space_group": "P4/mmm", "property": "Bader charges", "method": {"name": "r²SCAN, with Bader's analysis of the density", "program": "our DFT code", "known_error": "In our tests on over 100 crystals, our DFT code's and VASP's mean charges of an element differed by 0.01 e in the median, and by about 0.3 e at most, in perchlorates, where our DFT code's match a calculation with all the electrons."}, "notes": ["Sites are numbered by element in the order of the structure's list, and are given only where an element's atoms differ by 0.05 e or more.", "A Bader charge is not an oxidation state: in a salt it's usually smaller, and in an alloy it also counts how the atoms share the space.", "Our own script averages the atoms' charges, and gives any maximum of the density on a bond between two like atoms of a non-metal or metalloid to those atoms.", "Electrons between the atoms, as in an electride, count as an atom's unless the density has a maximum there."], "structure": {"cell": {"a": 4.63, "c": 12.167}, "sites": [["Ca", "2g", 0, 0, 0.3061], ["Ni", "1a", 0, 0, 0], ["In", "2e", 0, 0.5, 0.5], ["In", "2h", 0.5, 0.5, 0.3027], ["In", "4i", 0, 0.5, 0.1195]], "relaxed_in": "r²SCAN", "starting_structure": "a calculated one from the Alexandria database"}, "values": {"mean_charges_e": {"Ca": 1.28, "Ni": -0.53, "In": -0.25}, "charges_of_unlike_sites_e": {"In1": -0.39, "In2": -0.47, "In3": -0.08}, "mean_basin_volumes_Å3": {"Ca": 14.2, "Ni": 16.6, "In": 27.0}}, "ground_state": {"method": "r²SCAN", "program": "our DFT code", "energy_above_hull_meV_per_atom": 24, "magnetic_order": "none"}, "run_times": {"this_property": ["Our DFT code, r²SCAN single point with Bader charges (11 atoms, 324 k-points): 18 s on 4 vCPUs (AMD EPYC)."]}}